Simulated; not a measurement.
{"formula": "Sr2PbF6", "space_group": "Immm", "property": "spin–orbit splittings at the band edges", "method": {"name": "r²SCAN with spin–orbit coupling", "program": "dft", "known_error": "In our tests on 11 semiconductors with no atom heavier than tellurium, r²SCAN's split-off energies were typically 5% under the measured ones (in Carrier and Wei, arXiv:cond-mat/0403409), while its gaps are usually too narrow, and its spin splittings have had only one test against measurement (Sakano et al., arXiv:1205.3005)."}, "notes": ["The bands, and so the gap, were made self-consistent with spin–orbit coupling, with no atom moved.", "The crystal has an inversion, which with time reversal keeps every level twofold, so no band's spins are split.", "Coordinates of k are in the reciprocal axes of the conventional cell.", "The remaining notes are on the crystal's structure and ground state.", "Without spin–orbit coupling, the gap in r²SCAN of a halide of Tl or Pb is typically about 10% too narrow.", "With spin–orbit coupling a gap in r²SCAN is usually too narrow, so it needn't be nearer the real one than the gap without."], "values": {"r²SCAN_gap_without_the_coupling_eV": 5.43, "r²SCAN_gap_with_the_coupling_eV": 4.94, "valence_top_at": "near k = (0.5, 0.5, 0.33)", "conduction_bottom_at": "zone-boundary point k = (0, 0.5, 0.5)", "valence_spin_splitting_meV": 0, "valence_spin_splitting_coefficient_α_eV_Å": 0, "conduction_spin_splitting_meV": 0, "conduction_spin_splitting_coefficient_α_eV_Å": 0}, "structure": {"cell": {"a": 4.126, "b": 5.838, "c": 12.368}, "sites": [["Sr", "4i", 0, 0, 0.3326], ["Pb", "2a", 0, 0, 0], ["F", "4h", 0, 0.2438, 0.5], ["F", "8l", 0, 0.2532, 0.1688]], "relaxed_in": "r²SCAN", "starting_structure": "a calculated one from the Alexandria database"}, "ground_state": {"method": "r²SCAN", "program": "dft", "energy_above_hull_meV_per_atom": 0, "magnetic_order": "none"}, "notes_on_the_results": {"notes": ["Without the coupling, neither edge is a threefold level that lies clear of the other bands, so no split-off energy is given."]}, "run_times": {"this_property": ["r²SCAN+SOC single point with band energies (9 atoms, 64 k-points, with a search for the band edges over many further k-points): 6 s on 16 vCPUs (AMD EPYC)."]}}